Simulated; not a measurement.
{"formula": "Mn5Ga2B2", "space_group": "Cmce", "property": "electric field gradients and quadrupole couplings", "method": {"name": "r²SCAN", "program": "dft", "known_error": "In our tests on 74 crystals, none a known magnet or with a U, 83 quadrupole couplings lay typically 10% from the measured ones, but small ones can be far off, and in four salts with nearly degenerate d orbitals Fe's Mössbauer splittings were mostly 1.6 to 3 times too large."}, "notes": ["The gradients are for atoms at rest. Vzz is the tensor's principal value of largest size. A coupling is the size of eQVzz/h, for the isotope's tabulated quadrupole moment Q (Stone, IAEA, INDC(NDS)-0833, 2021). A site's number counts its element's sites in the structure's order.", "The gradients are those of the magnetic state, whose order, uneven filling of the orbitals or slight distortion can give a site a gradient or an asymmetry that the structure's symmetry forbids. Where it makes a site's atoms differ, the largest is given. An NQR line leaves out the hyperfine field of that order, which would split it.", "The remaining notes are on the crystal's structure and ground state.", "r²SCAN can give a metal moments that are too large, or that the real one lacks, and can choose the wrong order."], "caution": "Some of these results are doubtful; see the notes after them.", "structure": {"cell": {"a": 13.478, "b": 5.558, "c": 5.52}, "sites": [["Mn", "4a", 0, 0, 0], ["Mn", "16g", 0.1073, 0.1759, 0.3193], ["Ga", "8d", 0.2321, 0, 0], ["B", "8f", 0, 0.1141, 0.6164]], "relaxed_in": "r²SCAN", "starting_structure": "a calculated one from the Alexandria database"}, "values": {"sites": {"Mn1": {"Vzz_1e21_V_per_m2": 5.82, "asymmetry": 0.98, "isotope": "55Mn", "quadrupole_coupling_size_MHz": 46.5, "highest_NQR_line_MHz": 12.3}, "Mn2": {"Vzz_1e21_V_per_m2": -2.55, "asymmetry": 0.56, "isotope": "55Mn", "quadrupole_coupling_size_MHz": 20.3, "highest_NQR_line_MHz": 5.78}, "Ga": {"Vzz_1e21_V_per_m2": -7.1, "asymmetry": 1.0, "isotope": "69Ga", "quadrupole_coupling_size_MHz": 29.4, "highest_NQR_line_MHz": 16.9}, "B": {"Vzz_1e21_V_per_m2": 0.12, "asymmetry": 0.53, "isotope": "11B", "quadrupole_coupling_size_MHz": 0.114, "highest_NQR_line_MHz": 0.06}}}, "ground_state": {"method": "r²SCAN", "program": "dft", "energy_above_hull_meV_per_atom": 91, "magnetic_order": "antiferromagnetic"}, "notes_on_the_results": {"notes": ["By Löwdin's projections, Ga's p orbital along the axis of Vzz holds 1.00 electrons, and the two across it 0.76 each on average. These counts move charge from anions to cations, so they compare only between sites with like neighbours, and to about 0.03 electron. In our tests such counts followed large changes of a gradient, but not always those of about 10%.", "At Mn1, Mn2 and B, a coarser mesh of k-points may change the gradient by up to a quarter, or by 0.04 × 10²¹ V/m² where it is small.", "Where the asymmetry is near 1, Vzz's sign and axis say little."]}, "run_times": {"this_property": ["r²SCAN single point with electric field gradients, 2 runs (36 atoms, spin-polarised): 1.9 min (128 k-points) and 2.8 min (252 k-points) on 16 vCPUs (AMD EPYC).", "r²SCAN single point (36 atoms, 240 k-points, spin-polarised): 3.3 min on 16 vCPUs (AMD EPYC).", "Together these used 2.2 vCPU-hours."]}}